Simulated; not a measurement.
{"formula": "Nb3Se5Cl7", "space_group": "P2_1/m", "property": "relaxed structure and ground state", "method": {"name": "r²SCAN+D4", "program": "dft", "in_general": "The crystal is relaxed with density functional theory in a plane-wave PAW code, using r²SCAN+D4, with spin. That is r²SCAN, a meta-GGA functional, with the D4 correction for dispersion forces. DFT starts from a learned potential's guess (PET-MAD or PET-OMat) where that lies near the starting structure, and from the starting structure too where the guess goes far. A few collinear magnetic orders are tried wherever a moment survives, and the relaxation keeps the starting symmetry unless such an order lowers it. All this is at 0 K, for perfectly ordered crystals, without zero-point energy, spin–orbit coupling or a Hubbard U. D4 adds an attraction between pairs of atoms, whose strength goes by their elements, their numbers of neighbours and their estimated charges, and a term for triples. For many elements the pairs' strength can change abruptly with the number of neighbours, which put steps of up to 40 meV per atom in the energies of their measured crystals as we scaled the cells. Such steps turned up with Be, Na, Mg, K, Ca, Cr, Mn, Fe, Co, Ni, Rb, Sr, Tc, Ru, Pd, In, Sn, Cs, Ba, Eu, Re, Os, Tl and Pb, though seldom with some of them. Smaller ones, of up to about 7 meV per atom, also turned up with some of the other elements, most often Mo and W."}, "structure": {"cell": {"a": 7.737, "b": 12.682, "c": 8.17, "beta": 107.17}, "sites": [["Nb", "2e", 0.0971, 0.25, 0.0202], ["Nb", "4f", 0.4763, 0.1095, 0.4408], ["Se", "2e", 0.0737, 0.25, 0.737], ["Se", "4f", 0.2146, 0.5301, 0.3752], ["Se", "4f", 0.3176, 0.0259, 0.6543], ["Cl", "2e", 0.2133, 0.25, 0.3734], ["Cl", "2e", 0.5553, 0.25, 0.6818], ["Cl", "2e", 0.6707, 0.25, 0.3531], ["Cl", "4f", 0.1031, 0.6176, 0.9589], ["Cl", "4f", 0.3503, 0.117, 0.1017]], "relaxed_in": "r²SCAN+D4", "starting_structure": "a measured one from the Crystallography Open Database", "before_relaxation": {"space_group": "P2_1/m", "cell": {"a": 7.599, "b": 12.675, "c": 8.051, "beta": 106.27}, "sites": [["Nb", "2e", 0.0939, 0.25, 0.0223], ["Nb", "4f", 0.4767, 0.11, 0.4392], ["Se", "2e", 0.0697, 0.25, 0.7369], ["Se", "4f", 0.213, 0.5303, 0.3756], ["Se", "4f", 0.315, 0.0265, 0.657], ["Cl", "2e", 0.2108, 0.25, 0.375], ["Cl", "2e", 0.5545, 0.25, 0.6819], ["Cl", "2e", 0.6762, 0.25, 0.3532], ["Cl", "4f", 0.1094, 0.6164, 0.9596], ["Cl", "4f", 0.354, 0.1182, 0.0983]]}}, "values": {"volume_Å3_per_atom": 25.53, "density_g_per_cm3": 4.0, "formation_energy_eV_per_atom": -1.236, "band_gap_eV": 1.29, "least_direct_gap_eV": 1.33, "magnetic_order": "none"}, "measured": ["Measured at an unlisted temperature: a = 7.599 Å, b = 12.675 Å, c = 8.051 Å and β = 106.27° (Rijnsdorp and Jellinek, Journal of Solid State Chemistry 28, 149, 1979; COD 1525157). The relaxed volume is 2.9% larger. In the measured cell, the relaxed fractional coordinates put every atom within 0.05 Å of its measured place."], "notes_on_the_results": {"notes": ["Relaxed Nb₃Se₅Cl₇: space group P2_1/m, 30 atoms in the primitive cell, 25.53 Å³ per atom, 4.00 g/cm³", "Neighbours: Nb1 has 1 Se at 2.27 Å and 5 Cl (2 at 2.32, 2 at 2.52 and 1 at 2.76 Å) [NbSeCl₅ octahedron, uneven bonds, angles 75 to 103°]. Nb2 has 4 Cl at 2.57 to 2.65 Å, 4 Se (1 at 2.61, 2 at 2.62 and 1 at 2.63 Å) and 1 Nb at 2.93 Å. Se1 has 1 Nb at 2.27 Å. Se2 and Se3 have 1 Se at 2.30 Å and 2 Nb at 2.61 to 2.63 Å. Cl1 has 3 Nb (2 at 2.64 and 1 at 2.76 Å). Cl2, Cl3 and Cl5 have 2 Nb at 2.52 to 2.65 Å (87 to 108° apart). Cl4 has 1 Nb at 2.32 Å.", "The strongest bonds, judged by their lengths, form chains, and the shortest contact between those is Se–Cl at 3.44 Å.", "Formation energy: −1.236 eV per atom, from bcc Nb (space group Im-3m), trigonal Se (space group P3_121) and Cl₂ molecules.", "Magnetism: no moments survive from a start with parallel spins.", "Band gap (r²SCAN+D4): 1.29 eV, indirect, from the zone-boundary point k = (0.5, 0, 0) to the zone-boundary point k = (0, 0, 0.5). The least direct gap is 1.33 eV, at the zone-boundary point k = (0.5, 0, 0). Here k is in the reciprocal axes of the conventional cell."]}, "run_times": {"this_calculation": ["r²SCAN+D4 single point (30 atoms, 12 k-points, spin-polarised): 10 s on 16 vCPUs (AMD EPYC).", "r²SCAN+D4 relaxation, 2 runs (30 atoms): 13 s (48 k-points, 2 steps) and 17 s (12 k-points, 10 steps) on 16 vCPUs (AMD EPYC).", "r²SCAN+D4 single point with band energies, 3 runs (30 atoms, 12 k-points): from 16 s (bands at 42 k-points) to 2.2 min (bands at 69 k-points) on 16 vCPUs, summing to 3.1 min.", "Together these used 60 vCPU-minutes."]}}